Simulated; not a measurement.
{"formula": "ScAlTe3", "space_group": "Ama2", "property": "lattice thermal conductivity", "of": {"temperature_K": 300}, "method": {"name": "harmonic phonons by finite displacements in r²SCAN+rVV10", "program": "Our DFT code for the forces and phonopy 4.13 for the interpolation, with our own scripts for the force constants and sums", "known_error": "In our tests of r²SCAN, 11 of 136 crystals with a measured structure had an imaginary mode, and in 7 crystals whose lowest mode was at 20i to 73i cm⁻¹, VASP's lay within 9 cm⁻¹ of it."}, "notes": ["Wavevectors q are in the reciprocal axes of the conventional cell. After ≡ comes the shortest equivalent one.", "The values leave out spin–orbit coupling.", "The remaining notes are on the crystal's structure and ground state.", "Without spin–orbit coupling, a narrow gap in r²SCAN+rVV10 of a compound of Sb, Te, Hg or Tl can be too wide as well as too narrow.", "With spin–orbit coupling a gap in r²SCAN+rVV10 is usually too narrow, so it needn't be nearer the real one than the gap without."], "structure": {"cell": {"a": 4.152, "b": 23.335, "c": 6.892}, "sites": [["Sc", "4b", 0.25, 0.1709, 0], ["Al", "4b", 0.25, 0.3725, 0.0813], ["Te", "4b", 0.25, 0.0732, 0.7312], ["Te", "4b", 0.25, 0.2722, 0.2595], ["Te", "4b", 0.25, 0.3878, 0.7106]], "relaxed_in": "r²SCAN+rVV10", "starting_structure": "a calculated one from the Alexandria database"}, "values": {"conductivity_W_per_m_K": null}, "ground_state": {"method": "r²SCAN+rVV10", "program": "our DFT code", "energy_above_hull_meV_per_atom": 18, "magnetic_order": "none"}, "notes_on_the_results": {"notes": ["No conductivity was calculated, since the Boltzmann equation needs every phonon to be real.", "There are imaginary modes at 1 of the 6 wavevectors that were calculated. The lowest calculated mode is 10i cm⁻¹ at the zone-boundary point q = (0, 0, 1) ≡ (0, 1, 0). It has 84% of its kinetic energy on Te, and moves the atoms mostly along c. So the crystal would probably distort at 0 K, unless zero-point motion prevents it. Heat can make such a structure stable, which harmonic phonons can't show."]}, "run_times": {"this_property": ["Our DFT code, r²SCAN+rVV10 single point (10 atoms, 192 k-points): 38 s on 4 vCPUs (AMD EPYC).", "Our DFT code, r²SCAN+rVV10 single point, 81 runs: from 18 s (10 atoms, 192 k-points) to 75 s (20 atoms, 96 k-points) on 16 vCPUs (AMD EPYC), summing to 63 min.", "Our DFT code, r²SCAN DFPT permittivity and Born charges with their ground state (10 atoms, 80 k-points, 308-point k-mesh for the density and further k-points of its own for the field's response): 2.1 min on 16 vCPUs (AMD EPYC).", "phonopy, phonon spectrum and thermal properties from given force constants (10 atoms): 3 s on 4 vCPUs (AMD EPYC).", "phonopy, phonon density of states from given force constants (10 atoms): 2 s on 4 vCPUs (AMD EPYC).", "Together these used 17 vCPU-hours."]}}